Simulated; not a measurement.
{"formula": "C10H10N2O2", "space_group": "P2_1/c", "property": "electric field gradients and quadrupole couplings", "method": {"name": "r²SCAN+rVV10", "program": "dft", "known_error": "In our tests on 74 crystals, 83 quadrupole couplings of various elements lay typically 10% from the measured ones, and within 25% four times in five, though small ones can be far off."}, "notes": ["The gradients are for atoms at rest. Vzz is the tensor's principal value of largest size. A coupling is the size of eQVzz/h, for the isotope's tabulated quadrupole moment Q (Stone, IAEA, INDC(NDS)-0833, 2021). A site's number counts its element's sites in the structure's order.", "Our tests had no ²H, and no ¹⁴N in a molecule. Where water or a CH₃, NH₃ or NH₄ group turns, a measured coupling is an average, and can be far smaller."], "caution": "The crystal's structure or ground state is in some doubt; see the notes after the results.", "values": {"sites": {"C1": {"Vzz_1e21_V_per_m2": 3.28, "asymmetry": 0.71}, "C2": {"Vzz_1e21_V_per_m2": 3.13, "asymmetry": 0.66}, "C3": {"Vzz_1e21_V_per_m2": -3.21, "asymmetry": 0.19}, "C4": {"Vzz_1e21_V_per_m2": 2.04, "asymmetry": 0.17}, "C5": {"Vzz_1e21_V_per_m2": 2.13, "asymmetry": 0.2}, "H1": {"Vzz_1e21_V_per_m2": 2.62, "asymmetry": 0.08, "isotope": "2H", "quadrupole_coupling_size_MHz": 0.181, "highest_NQR_line_MHz": 0.139}, "H2": {"Vzz_1e21_V_per_m2": 2.54, "asymmetry": 0.17, "isotope": "2H", "quadrupole_coupling_size_MHz": 0.175, "highest_NQR_line_MHz": 0.139}, "H3": {"Vzz_1e21_V_per_m2": 2.74, "asymmetry": 0.08, "isotope": "2H", "quadrupole_coupling_size_MHz": 0.189, "highest_NQR_line_MHz": 0.146}, "H4": {"Vzz_1e21_V_per_m2": 2.84, "asymmetry": 0.07, "isotope": "2H", "quadrupole_coupling_size_MHz": 0.196, "highest_NQR_line_MHz": 0.151}, "H5": {"Vzz_1e21_V_per_m2": 2.88, "asymmetry": 0.06, "isotope": "2H", "quadrupole_coupling_size_MHz": 0.199, "highest_NQR_line_MHz": 0.153}, "O": {"Vzz_1e21_V_per_m2": 14.8, "asymmetry": 0.66, "isotope": "17O", "quadrupole_coupling_size_MHz": 9.17, "highest_NQR_line_MHz": 2.57}, "N": {"Vzz_1e21_V_per_m2": -9.23, "asymmetry": 0.44, "Vzz_axis": "at 59° to its shortest bond (to C)", "isotope": "14N", "quadrupole_coupling_size_MHz": 4.56, "highest_NQR_line_MHz": 3.93}}}, "structure": {"cell": {"a": 8.679, "b": 7.658, "c": 6.788, "beta": 89.71}, "sites": [["C", "4e", 0.0578, 0.1584, 0.0367], ["C", "4e", 0.1302, 0.008, 0.1032], ["C", "4e", 0.351, 0.5246, 0.0757], ["C", "4e", 0.4134, 0.6433, 0.9407], ["C", "4e", 0.4389, 0.1185, 0.6344], ["H", "4e", 0.1039, 0.2126, 0.5674], ["H", "4e", 0.1618, 0.6586, 0.1172], ["H", "4e", 0.2367, 0.0139, 0.1861], ["H", "4e", 0.3463, 0.7553, 0.894], ["H", "4e", 0.3922, 0.209, 0.7423], ["O", "4e", 0.2068, 0.5422, 0.1521], ["N", "4e", 0.0723, 0.6496, 0.5664]], "relaxed_in": "r²SCAN+rVV10", "starting_structure": "a measured one from the Crystallography Open Database"}, "ground_state": {"method": "r²SCAN+rVV10", "program": "dft", "energy_above_hull_meV_per_atom": 230, "magnetic_order": "none"}, "notes_on_the_results": {"notes": ["By Löwdin's projections, N's p orbital along the axis of Vzz holds 1.57 electrons, and the two across it 1.14 each on average. These counts move charge from anions to cations, so they compare only between sites with like neighbours, and to about 0.03 electron. In our tests such counts followed large changes of a gradient, but not always those of about 10%.", "The remaining notes are on the crystal's structure and ground state.", "Its volume ends 5% smaller than in the measured structure from which it began. The calculation leaves out thermal and zero-point expansion.", "Another structure of this formula, in space group P2_12_12_1, made of separate C₅H₅ON molecules, lies 56 meV per atom below the crystal.", "In our tests on crystals of molecules, so narrow a gap in r²SCAN+rVV10 was typically 25 to 40% narrower than HSE06's, which may itself be too narrow."]}, "run_times": {"this_property": ["r²SCAN+rVV10 single point with electric field gradients (48 atoms, 96 k-points): 14 s on 16 vCPUs (AMD EPYC).", "r²SCAN+rVV10 single point (48 atoms, 96 k-points): 20 s on 16 vCPUs (AMD EPYC).", "Together these used 9.1 vCPU-minutes."]}}